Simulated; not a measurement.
{"formula": "PtS", "space_group": "P4_2/mmc", "property": "pair of antisites", "of": {"defect": "Pt and S on each other's sites", "charge": 0}, "method": {"name": "r²SCAN supercell, relaxed in a fixed cell", "program": "dft", "known_error": "It wasn't checked against measurement; in seven tests a larger cell changed it by up to 0.34 eV, and may change it by more where the two atoms aren't neighbours or leave their sites."}, "notes": ["Two nearby atoms of unlike elements, from among Pt and S, were exchanged in a supercell of 64 atoms that repeats every 11.6 Å, and all atoms were relaxed in the fixed cell.", "Only the neutral defect was calculated, though in a crystal with a gap a charged one may cost less.", "The values leave out spin–orbit coupling."], "caution": "Some of these results are doubtful; see the notes after them.", "structure": {"cell": {"a": 3.495, "c": 6.112}, "sites": [["Pt", "2c", 0, 0.5, 0], ["S", "2e", 0, 0, 0.25]], "relaxed_in": "r²SCAN", "starting_structure": "a measured one from the Crystallography Open Database"}, "values": {"energy_to_exchange_two_nearby_atoms_eV": 4.1}, "ground_state": {"method": "r²SCAN", "program": "dft", "energy_above_hull_meV_per_atom": 0, "magnetic_order": "none"}, "notes_on_the_results": {"notes": ["The pair is Pt–S (2.32 Å), whose exchange takes 4.10 eV.", "The mean distance to the atoms that were nearest to each site goes from 2.32 to 2.37 Å with S on Pt's site and from 2.32 to 2.40 Å with Pt on S's site.", "The crystal's gap in r²SCAN is 0.79 eV, and the swap leaves no level deep in it, and no free electrons or holes.", "A learned potential (PET-OMat) gave DFT its first guess, and found no other low minimum by pushing the atoms around this pair, leaving aside any in which it goes back. The relaxation kept any symmetry that the pair has, which may be all that stops its atoms from going back.", "The remaining notes are on the crystal's structure and ground state.", "Learned potentials relaxed some other structures of this formula and put them higher, and DFT didn't calculate them, so one may still be lower.", "At its size, the gap in r²SCAN is typically 20 to 40% too narrow, by our tests, and can be under half the real one."]}, "run_times": {"this_property": ["The learned potential PET-OMat, relaxations of a supercell with an antisite pair (64 atoms, 1 defect position): 31 s on 16 vCPUs (Intel Xeon).", "r²SCAN relaxation in a fixed cell, 2 runs (64 atoms, 2×2×2 k-mesh): 1.9 min (4 steps) and 4.5 min (12 steps) on 16 vCPUs (AMD EPYC).", "r²SCAN single point, 3 runs (64 atoms): from 64 s (32 k-points) to 1.7 min (2×2×2 k-mesh, spin-polarised) on 16 vCPUs (AMD EPYC), summing to 4.4 min.", "r²SCAN single point (4 atoms, 128 k-points): 1 s on 4 vCPUs (AMD EPYC).", "Together these used 3.0 vCPU-hours.", "Its runs, timed or not, include those on the perfect crystal."]}}